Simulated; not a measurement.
{"formula": "Ba6PuO8", "space_group": "Fm-3m", "property": "magnetic ground state among collinear orders", "method": {"name": "r²SCAN", "program": "dft", "known_error": "On compounds of Ce, Yb and the actinides in our tests, it told rightly whether a magnet has a net moment or is an antiferromagnet in 29 of 41, and gave moments to 30 of 43 that have no magnetic order."}, "notes": ["The moments are spins alone, and a site's is that within a sphere whose radius is about 0.4 of its atom's shortest bond.", "A label such as O2 counts that element's sites, in the structure's order.", "The values with spin–orbit coupling rest on a further run, with no atom moved and the spins started along c. All the others leave it out. A small change in an actinide's spin doesn't show that the coupling matters little.", "A partly filled 5f shell has several states in r²SCAN, and a calculation can end in one that is up to 0.1 eV per atom above the lowest, with another gap and another ranking of the magnetic orders.", "The moments on plutonium are the spins alone, without the orbital moment, which opposes the spin and is usually as large or larger. The real moments on plutonium, and their order, may be quite different, or they may vanish.", "r²SCAN puts the filled 5f levels of plutonium too high and the empty ones too low, so the real gap may be much wider than r²SCAN's, as it was by 1.5 to 2 eV in our tests of three dioxides."], "caution": "Some of these results are doubtful; see the notes after them.", "values": {"magnetic_order": "antiferromagnetic", "kind_of_order_is_decided_in_this_method": true, "net_moment_μB_per_formula_unit": 0.0, "site_moments_μB": {"Pu": [3.64, -3.64], "O2": [0.04, -0.04]}, "with_spin_orbit": {"sizes_of_spin_moments_μB": {"Pu": 3.38}}, "without_it_on_the_same_k_points": {"sizes_of_spin_moments_μB": {"Pu": 3.64}}, "list_of_orders": [{"order": "the ground state's order (spins opposed in half of the Pu–Pu pairs at 7.70 Å)", "energy_meV_per_magnetic_atom": -0.4}, {"order": "spins opposed in 2/3 of the Pu–Pu pairs at 7.70 Å", "energy_meV_per_magnetic_atom": -0.4}, {"order": "parallel spins", "energy_meV_per_magnetic_atom": 0}]}, "structure": {"cell": {"a": 10.89}, "sites": [["Ba", "24d", 0, 0.25, 0.25], ["Pu", "4a", 0, 0, 0], ["O", "8c", 0.25, 0.25, 0.25], ["O", "24e", 0.2071, 0, 0]], "relaxed_in": "r²SCAN", "starting_structure": "a calculated one from the Alexandria database"}, "ground_state": {"method": "r²SCAN", "program": "dft", "energy_above_hull_meV_per_atom": 27}, "notes_on_the_results": {"notes": ["By their coarse meshes of k-points, the list's energies can be several meV off.", "Spins are opposed in half of the Pu–Pu pairs at 7.70 Å and in all at 10.89 Å. The spins form alternating (111) layers, 6.3 Å apart. With its spins parallel, the net moment is 4.00 μB per formula unit, which counts the spin outside the spheres too.", "This is the lowest state found from three collinear starts. The list's distances and energies, per Pu, are from rougher runs with fewer k-points, on the structure relaxed from parallel spins. With the full k-points, and relaxed only where that promised a gain, this state lies 2.5 meV per Pu below parallel spins. Relaxing this order promised next to no gain, so its structure is the one to which the parallel start relaxed."]}}